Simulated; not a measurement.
{"material": "amorphous Al₃O₃N", "defect": "interstitial Ag", "method": "These results are calculated by density functional theory, in the hybrid HSE06 unless a key names another functional. The film is modelled by 6 periodic cells, with no surface, which were chosen from 12 for a low energy and a wide gap. First the learned potential PET-MAD-S 1.6 quenched them from the melt at about 60 K/ps, with springs to keep hot anions from pairing. r²SCAN then aged each by keeping whichever of over 100 local disturbances lowered it, and r²SCAN+rVV10 relaxed it to zero stress. Plain r²SCAN then relaxed its atoms once more. Each site is a random hollow of a cell. The film only relaxes about the defect, and isn't melted or annealed with it, so an impurity that was there during growth may be bonded otherwise. The search can move the defect by a bond or more, and to another place at each charge. Our plane-wave PAW DFT code relaxed each charge at fixed volume and spin, first in r²SCAN (500 eV) from distorted starts and from the neighbouring charges' structures, and then in HSE06 (450 eV) from the best of those, and at some sites also from the bond that two holes make in the cell with nothing added, at the k-point (¼, ¼, ¼), with Γ too for the band edges. Spin–orbit coupling and zero-point motion are left out. Charged cells have Kumagai and Oba's correction, and vertical levels that of Gake et al., both in our own code, with the film's dielectric constants from perturbation theory in r²SCAN, at Γ in one to three of its cells. A carrier that is trapped away from the defect gets a point charge of its own, even in a neutral cell. Where such a neutral has one pair and no spin, the defect's point charge is shifted by the dipole of the ions' moves. With a distant carrier the correction is rough, and can be off by more than the error stated below.", "known_error": "In our tests, mostly on vacancies, H and main-group guests in oxides and nitrides, a site's thermodynamic level in HSE06 moved by 0.05 eV in VASP at the same structures (root mean square), by 0.2 in a cell four times as large, and by 0.2 with 60% more starts, which moved a mean of six sites by 0.1. Most hardly moved, and a few by 1 eV or more. Those starts moved HSE06's vertical levels by 0.4 eV, and formation energies in both HSE06 and r²SCAN by 0.2, apart from two sites in Si₃N₄. Where we compared them, HSE06's gaps of such cells lay from about 1.5 eV under measured ones (SiO₂ and AlN) to about 1 over (Nb₂O₅), so whether a level near an edge is in a real film's gap isn't settled.", "check_against_measurements": "We found no measured level of an identified defect in an amorphous nitride. In HSE06, eleven vertical levels in amorphous oxides were 0.9 eV from measured absorption, photoemission and detrapping energies (root mean square), which misses our bar of 0.6, though an absorption also has the attraction that these leave out. The error in a change was 1.2 eV, against 2.1 for predicting none. HSE06's thermodynamic levels in two silicate glasses failed against redox potentials in melts: under 80% of pairs were in order, and changes were worse than predicting none. A melt compensates each charge and these cells don't, and the errors follow the defect's charge, by about 1 eV for each unit.", "definitions": "A level is the Fermi level at which two relaxed charges are equal in energy, whatever barrier lies between them. A vertical level keeps the atoms of its first charge, and has no attraction between electron and hole. Each method's edges are its own highest filled and lowest empty levels of the same cell with nothing added. They can be tail states, and they and the film's own traps can lie on the miscoordinated atoms that a fast quench leaves. U is the level at which a charge gains an electron less that at which it loses one. It is given only at sites where every carrier is on or beside the defect, and the spin on the Ag changes in both steps with no bond between anions made or broken, so its mean needn't be the difference of the mean levels. A carrier counts as spread if under about half of it lies in a sphere of 15 atoms' volume. So small a cell can't hold a shallow, hydrogen-like state. A state with no unpaired electron is spin-restricted. Each method has its own state of each charge, which is the lowest that it found before any correction, except that one with a spread carrier has to be 0.7 eV lower to count, and one with a carrier trapped elsewhere 0.5 eV. Charges that weren't tried can be lower, as the film itself can trap further carriers. A bond is any contact within 0.45 Å of the covalent radii's sum that no third atom bridges at over 80°. But two cations, or two anions, that have two N or O neighbours in common count as bonded only if they share a filled orbital near the gap. Formation energies have the Fermi level at the method's own valence edge, and exchange atoms with fcc Ag. They leave out what the glass itself gained, where undoing the defect shows a gain. If the Ag held all the change, its formal valence would be the charge. An atom's spin or share is that in its Voronoi cell. Where a state lists contacts between the film's cations, two that have an N or O neighbour in common appear only if they share a filled orbital near the gap. A real bond can be missing from that list.", "charges_tried": ["+3", "+2", "+1", "0", "−1"], "site": "6 of 6", "place_angstrom": [8.5, 8.36, 3.51], "the_host_cells_atoms_by_number_of_bonds_in_r2scan": {"Al": {"4": 30, "5": 16, "6": 2}, "N": {"3": 3, "4": 13}, "O": {"3": 41, "4": 7}}, "structure_before_relaxing_made_from_the_r2scan_host": {"lattice_angstrom": [[10.571, -0.073, -0.04], [-0.075, 10.86, 0.079], [-0.041, 0.079, 10.579]], "positions_angstrom": {"Al1": [8.94, 5.71, 9.36], "Al2": [2.01, 1.91, 4.9], "Al3": [0.2, 10.23, 4.51], "Al4": [6.07, 4.54, 8.64], "Al5": [5.34, 1.67, 9.8], "Al6": [-0.13, 4.74, 6.77], "Al7": [8.74, 5.24, 4.25], "Al8": [7.99, 3.13, 10.71], "Al9": [10.03, 6.71, 1.65], "Al10": [9.63, 2.26, 4.95], "Al11": [1.57, 8.31, 3.0], "Al12": [0.08, 1.65, 10.36], "Al13": [0.91, 4.6, 4.06], "Al14": [5.03, 9.9, 1.09], "Al15": [8.02, 10.0, 6.24], "Al16": [2.28, 0.01, 1.42], "Al17": [7.71, 8.81, 0.85], "Al18": [6.19, 1.69, 6.81], "Al19": [2.73, 2.69, -0.15], "Al20": [0.58, 1.85, 7.75], "Al21": [6.01, 4.5, 5.49], "Al22": [3.66, 4.23, 3.68], "Al23": [4.29, 7.11, 2.81], "Al24": [0.39, 4.37, 10.06], "Al25": [3.97, 7.96, 8.19], "Al26": [6.89, 2.9, 3.47], "Al27": [0.96, 7.15, 8.51], "Al28": [0.68, 9.63, 7.32], "Al29": [5.46, 6.88, 0.22], "Al30": [6.91, 6.31, 2.73], "Al31": [8.07, 0.53, 8.9], "Al32": [3.58, 2.64, 7.57], "Al33": [5.37, 4.1, 1.15], "Al34": [3.34, 5.34, 9.46], "Al35": [7.77, 6.62, 6.83], "Al36": [6.03, 8.68, 5.1], "Al37": [4.52, 1.37, 3.05], "Al38": [3.59, 10.78, 6.03], "Al39": [0.26, 7.02, 5.55], "Al40": [7.05, 8.45, 8.53], "Al41": [7.52, 11.0, 3.33], "Al42": [3.05, -0.09, 9.0], "Al43": [10.13, 9.89, 1.95], "Al44": [3.09, 5.43, 6.42], "Al45": [9.74, 9.33, 10.04], "Al46": [2.92, 8.38, 5.62], "Al47": [2.58, 8.2, 10.83], "Al48": [1.9, 5.64, 1.59], "N49": [0.14, 8.69, 8.81], "N50": [0.01, 5.43, 8.49], "N51": [9.47, 8.42, 1.13], "N52": [4.31, 8.11, 1.16], "N53": [7.45, 0.49, 7.2], "N54": [2.71, 7.12, 9.28], "N55": [7.9, 9.62, 9.66], "N56": [7.01, 4.77, 4.01], "N57": [1.32, 5.42, 5.65], "N58": [7.09, 8.33, 6.63], "N59": [5.13, 5.26, 10.09], "N60": [9.25, 6.0, 5.9], "N61": [1.43, 7.4, 1.42], "N62": [3.48, 4.44, 7.88], "N63": [2.2, 4.49, 0.18], "N64": [1.21, 10.09, 2.79], "O65": [1.08, 2.79, 9.23], "O66": [9.74, 1.16, 8.77], "O67": [9.87, 5.59, 0.27], "O68": [1.92, 9.99, 5.71], "O69": [6.73, 9.95, 1.81], "O70": [4.72, 3.17, 2.85], "O71": [8.3, 1.82, 3.95], "O72": [3.13, 5.62, 2.83], "O73": [9.85, 9.91, 6.1], "O74": [6.52, 5.28, 7.01], "O75": [3.47, 1.07, 4.45], "O76": [7.2, 1.65, 10.07], "O77": [4.47, 1.2, 6.82], "O78": [6.24, 2.77, 5.45], "O79": [7.74, 4.36, 9.42], "O80": [10.08, 2.88, 6.63], "O81": [7.02, 7.21, 0.99], "O82": [1.45, 0.26, 8.03], "O83": [3.75, 7.12, 6.61], "O84": [4.87, 10.8, 10.08], "O85": [4.46, 9.4, 5.41], "O86": [5.84, 7.48, 3.78], "O87": [4.27, 4.78, 5.21], "O88": [4.53, 2.68, 0.38], "O89": [7.04, 3.47, 1.54], "O90": [7.08, 10.03, 4.72], "O91": [3.51, 9.62, 7.82], "O92": [3.01, 7.87, 3.92], "O93": [5.48, 7.89, 9.13], "O94": [0.49, 5.39, 2.6], "O95": [2.13, 3.34, 3.87], "O96": [10.22, -0.06, 0.38], "O97": [9.8, 2.95, 0.26], "O98": [0.29, 8.17, 4.24], "O99": [2.08, 2.31, 6.61], "O100": [2.36, 9.97, 10.57], "O101": [8.01, 6.91, 8.58], "O102": [8.71, 6.39, 2.9], "O103": [9.22, 10.39, 3.33], "O104": [3.4, 1.7, 9.1], "O105": [0.41, 1.23, 4.7], "O106": [5.68, 2.77, 8.27], "O107": [5.38, 5.71, 2.01], "O108": [9.87, 3.87, 4.27], "O109": [1.27, 7.86, 6.74], "O110": [6.21, 1.24, 3.05], "O111": [3.98, 0.13, 1.93], "O112": [1.74, 1.57, 0.8], "Ag113": [8.5, 8.36, 3.51]}}, "gap_in_hse06_ev": 3.96, "gap_in_r2scan_ev": 3.12, "levels": [{"charges": "+3/+2", "above_valence_edge_in_hse06_ev": null, "below_conduction_edge_in_hse06_ev": null, "above_valence_edge_in_r2scan_ev": -0.96, "notes_on_hse06": ["Here there is no value, as our model of point charges can't reliably place the carriers of charge +3."]}, {"charges": "+2/+1", "above_valence_edge_in_hse06_ev": 0.28, "below_conduction_edge_in_hse06_ev": 3.69, "above_valence_edge_in_r2scan_ev": -0.34, "notes_on_hse06": ["Here a carrier lies mainly on the film's atoms beyond the defect's first neighbours at charge +2, in a trap that the film has anyway or that the defect made."]}, {"charges": "+1/0", "above_valence_edge_in_hse06_ev": 3.29, "below_conduction_edge_in_hse06_ev": 0.68, "above_valence_edge_in_r2scan_ev": 2.63}, {"charges": "0/−1", "above_valence_edge_in_hse06_ev": 3.35, "below_conduction_edge_in_hse06_ev": 0.61, "above_valence_edge_in_r2scan_ev": 2.69}], "vertical_levels": [{"from_charge": "0", "to_charge": "+1", "above_valence_edge_in_hse06_ev": 2.07, "below_conduction_edge_in_hse06_ev": 1.9}, {"from_charge": "−1", "to_charge": "0", "above_valence_edge_in_hse06_ev": 2.2, "below_conduction_edge_in_hse06_ev": 1.76}], "u_by_charge_in_hse06_ev": {"0": 0.06}, "states_in_hse06": [{"charge": "+3", "unpaired_electrons": 0, "carriers": "some trapped elsewhere in the film", "lowest_of_the_charges_tried_at_fermi_levels": "unknown, as one charge has no reliable energy", "formation_energy_in_r2scan_ev": 2.29, "bonds_of_the_added_Ag": "O at 2.23, O at 2.30, O at 2.32, O at 2.50 Å", "new_bonds_between_anions": ["N51–N61 at 1.56 Å"], "trapped_pairs": [{"what": "two holes, in a new bond", "mainly_on": [{"atom": "N51", "from_the_added_atom_angstrom": 3.4, "bonds": "N at 1.56, Al at 1.85, Al at 1.90, Al at 2.07 Å"}, {"atom": "N61", "from_the_added_atom_angstrom": 4.3, "bonds": "N at 1.56, Al at 1.86, Al at 1.90, Al at 1.99 Å"}]}], "other_minima": [{"uncorrected_energy_over_this_in_hse06_ev": 0.02, "unpaired_electrons": 2}], "unpaired_electrons_tried_in_either_method": [0, 2], "starts": {"HSE06": 4, "r²SCAN": 21}, "largest_force_ev_per_angstrom": 0.024, "relaxed_positions_of_atoms_that_moved_over_0.15_angstrom": {"Al2": [2.04, 2.17, 4.91], "Al3": [0.61, 10.47, 4.71], "Al9": [9.77, 6.37, 1.69], "Al14": [4.63, 9.96, 0.99], "Al16": [2.05, 0.06, 1.4], "Al17": [7.42, 9.18, 1.0], "Al22": [3.62, 4.41, 3.59], "Al30": [6.8, 6.31, 2.84], "Al37": [4.37, 1.53, 2.9], "Al38": [3.67, 10.95, 5.81], "Al41": [7.23, 11.0, 3.15], "Al43": [10.16, 9.74, 1.93], "Al45": [9.88, 9.21, 10.04], "Al46": [3.03, 8.44, 5.73], "N51": [10.38, 8.03, 1.15], "N55": [8.03, 9.58, 9.85], "N61": [1.3, 7.64, 1.33], "N62": [3.65, 4.46, 7.89], "N64": [1.07, 10.12, 2.94], "O67": [9.75, 5.43, 0.25], "O69": [6.19, 10.11, 1.8], "O70": [4.59, 3.32, 2.72], "O71": [8.35, 1.67, 3.79], "O72": [3.03, 5.83, 2.77], "O73": [9.97, 9.98, 6.0], "O75": [3.42, 1.23, 4.38], "O78": [6.4, 2.76, 5.52], "O81": [7.06, 7.44, 1.15], "O90": [7.22, 10.01, 4.65], "O91": [3.41, 9.49, 7.84], "O92": [3.03, 8.02, 3.96], "O95": [2.11, 3.49, 3.79], "O96": [10.53, -0.25, 0.37], "O98": [0.31, 7.87, 4.2], "O103": [8.51, 9.97, 2.27], "O105": [0.49, 1.36, 4.64], "O110": [6.05, 1.35, 3.16], "O111": [3.74, 0.24, 1.91], "Ag113": [8.72, 8.33, 4.15]}}, {"charge": "+2", "unpaired_electrons": 1, "carriers": "some trapped elsewhere in the film", "lowest_of_the_charges_tried_at_fermi_levels": "unknown, as one charge has no reliable energy", "formation_energy_in_r2scan_ev": 1.33, "correction_included_in_hse06_ev": 1.28, "bonds_of_the_added_Ag": "O at 2.27, O at 2.46, O at 2.49, Al at 3.02 Å", "atoms_with_most_spin": [{"atom": "N49", "spin": 0.86, "from_the_added_atom_angstrom": 5.7, "bonds": "Al at 1.81, Al at 1.89, Al at 1.96 Å"}], "unpaired_electrons_tried_in_either_method": [1], "starts": {"HSE06": 4, "r²SCAN": 18}, "largest_force_ev_per_angstrom": 0.031, "relaxed_positions_of_atoms_that_moved_over_0.15_angstrom": {"Al8": [7.99, 3.24, 10.55], "Al26": [6.89, 2.72, 3.92], "Al30": [7.14, 5.57, 2.19], "N56": [7.06, 4.58, 3.94], "O71": [8.3, 1.68, 4.21], "O78": [6.18, 2.83, 5.58], "O79": [7.75, 4.4, 9.21], "O81": [7.11, 7.03, 0.79], "O86": [5.75, 7.46, 3.98], "O89": [7.09, 3.95, 1.25], "O101": [8.14, 7.01, 8.5], "O102": [8.76, 6.12, 2.74], "O109": [1.11, 7.85, 6.8], "Ag113": [8.28, 8.1, 3.76]}}, {"charge": "+1", "unpaired_electrons": 0, "carriers": "on or beside the defect", "lowest_of_the_charges_tried_at_fermi_levels": "unknown, as one charge has no reliable energy", "formation_energy_in_r2scan_ev": 0.99, "correction_included_in_hse06_ev": 0.51, "bonds_of_the_added_Ag": "O at 2.25, O at 2.38, O at 2.38, O at 2.40 Å", "unpaired_electrons_tried_in_either_method": [0, 2], "starts": {"HSE06": 2, "r²SCAN": 14}, "largest_force_ev_per_angstrom": 0.027, "relaxed_positions_of_atoms_that_moved_over_0.15_angstrom": {"Ag113": [8.54, 8.24, 4.0]}}, {"charge": "0", "unpaired_electrons": 1, "carriers": "on or beside the defect", "lowest_of_the_charges_tried_at_fermi_levels": "unknown, as one charge has no reliable energy", "formation_energy_in_r2scan_ev": 3.62, "bonds_of_the_added_Ag": "O at 2.39, O at 2.40, O at 2.46, Al at 2.74 Å", "atoms_with_most_spin": [{"atom": "Ag113", "spin": 0.3}], "unpaired_electrons_tried_in_either_method": [1], "starts": {"HSE06": 1, "r²SCAN": 14}, "largest_force_ev_per_angstrom": 0.023, "relaxed_positions_of_atoms_that_moved_over_0.15_angstrom": {"O90": [6.99, 10.15, 4.77], "O102": [8.71, 6.16, 2.72], "Ag113": [8.51, 8.14, 4.08]}}, {"charge": "−1", "unpaired_electrons": 0, "carriers": "on or beside the defect", "lowest_of_the_charges_tried_at_fermi_levels": "unknown, as one charge has no reliable energy", "formation_energy_in_r2scan_ev": 6.31, "correction_included_in_hse06_ev": -0.12, "bonds_of_the_added_Ag": "O at 2.41, O at 2.55, O at 2.55, Al at 2.62, Al at 2.67, Al at 2.80, Al at 2.93, Al at 3.01 Å", "unpaired_electrons_tried_in_either_method": [0], "starts": {"HSE06": 1, "r²SCAN": 11}, "largest_force_ev_per_angstrom": 0.035, "relaxed_positions_of_atoms_that_moved_over_0.15_angstrom": {"Al1": [8.98, 5.7, 9.21], "Al35": [7.75, 6.76, 6.65], "N58": [6.98, 8.48, 6.76], "O67": [9.92, 5.6, 0.13], "O86": [5.58, 7.44, 3.79], "O90": [6.93, 10.24, 4.82], "O102": [8.7, 6.02, 2.61], "Ag113": [8.45, 8.06, 4.11]}}]}